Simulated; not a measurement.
{"formula": "Ca3SiO", "space_group": "Pnma", "property": "core-level binding energy in X-ray photoemission", "of": {"line": "O 1s"}, "method": {"name": "HSE06 without the valence electrons' spin–orbit coupling, with a core electron taken out of one atom in a supercell of 40 atoms, and the valence electrons relaxed (ΔSCF)", "program": "dft", "known_error": "In our tests without moments, this calculation in HSE06 missed 25 measured lines of B to Ti by 0.45 eV on average, mostly on the low side."}, "notes": ["The hole leaves the supercell charged. The DFT code adds 0.16 eV for its periodic images, with the electrons' permittivity of 13.8 that it gives in r²SCAN.", "Counted from the valence band's top, an energy tells as much of that top as of the atom's charge, and a spectrum that is counted from the Fermi level would lie higher.", "The energies are the calculation's own, with no measured line to set their scale. In the supercell, the DFT code's search for a lower state of the electrons was off. Satellites, vibrations and surfaces are left out."], "caution": "The crystal's structure or ground state is in some doubt; see the notes after the results.", "values": {"binding_energy_from_the_valence_band_top_eV": 529.63, "counted_from": "the valence band's top"}, "structure": {"cell": {"a": 6.638, "b": 9.396, "c": 6.656}, "sites": [["Ca", "4c", -0.0016, 0.25, 0.035], ["Ca", "8d", 0.2366, 0.5177, 0.2634], ["Si", "4c", 0.0055, 0.25, 0.5009], ["O", "4a", 0, 0, 0]], "relaxed_in": "r²SCAN", "starting_structure": "a measured one from the Crystallography Open Database"}, "ground_state": {"method": "r²SCAN", "program": "dft", "energy_above_hull_meV_per_atom": 0, "magnetic_order": "none"}, "notes_on_the_results": {"notes": ["The same calculation in plain r²SCAN gives 530.52 eV. Part of that difference is the core's own, and alike in all of the element's crystals.", "The remaining notes are on the crystal's structure and ground state.", "In r²SCAN, a gap as narrow as this crystal's is often half the real one, or less."]}, "run_times": {"this_property": ["HSE06 single point (20 atoms, 32 k-points): 61 s on 16 vCPUs (AMD EPYC).", "r²SCAN DFPT permittivity and Born charges with their ground state (20 atoms, 90 k-points, 1,056-point k-mesh for the density and further k-points of its own for the field's response): 7.4 min on 16 vCPUs (AMD EPYC).", "pydefect, image-charge correction: 1 s on 4 vCPUs (Intel Xeon).", "HSE06 ΔSCF core-level binding energy from a ground state and a spin-polarised core-hole run (40 atoms, 16 k-points): 41 min on 32 vCPUs (Intel Xeon).", "r²SCAN single point (20 atoms, 32 k-points): 7 s on 4 vCPUs (AMD EPYC).", "r²SCAN ΔSCF core-level binding energy from a ground state and a spin-polarised core-hole run (40 atoms, 16 k-points): 84 s on 16 vCPUs (AMD EPYC).", "Together these used 24 vCPU-hours."]}}